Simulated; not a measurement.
{"formula": "V2CrRu3", "space_group": "Cmmm", "property": "electric field gradients and quadrupole couplings", "method": {"name": "r²SCAN", "program": "dft", "known_error": "In our tests on 74 crystals, none a known magnet or with a U, 83 quadrupole couplings lay typically 10% from the measured ones, but small ones can be far off, and in four salts with nearly degenerate d orbitals Fe's Mössbauer splittings were mostly 1.6 to 3 times too large."}, "notes": ["The gradients are for atoms at rest. Vzz is the tensor's principal value of largest size. A coupling is the size of eQVzz/h, for the isotope's tabulated quadrupole moment Q (Stone, IAEA, INDC(NDS)-0833, 2021). A site's number counts its element's sites in the structure's order.", "The gradients are those of the magnetic state, whose order, uneven filling of the orbitals or slight distortion can give a site a gradient or an asymmetry that the structure's symmetry forbids. Where it makes a site's atoms differ, the largest is given. An NQR line leaves out the hyperfine field of that order, which would split it.", "The remaining notes are on the crystal's structure and ground state.", "r²SCAN puts the magnetic metals Cr, Fe and Co too low in energy beside many of their compounds, so one that has been made can seem unstable, most of all where that element is among its competing phases.", "r²SCAN can give a metal moments that are too large, or that the real one lacks, and can choose the wrong order."], "caution": "Some of these results are doubtful; see the notes after them.", "structure": {"cell": {"a": 4.249, "b": 12.624, "c": 3.003}, "sites": [["V", "4i", 0, 0.3379, 0], ["Cr", "2a", 0, 0, 0], ["Ru", "2c", 0.5, 0, 0.5], ["Ru", "4j", 0, 0.1721, 0.5]], "relaxed_in": "r²SCAN", "starting_structure": "a calculated one from the Alexandria database"}, "values": {"sites": {"V": {"Vzz_1e21_V_per_m2": 0.66, "asymmetry": 0.55, "Vzz_axis": "along a", "isotope": "51V", "quadrupole_coupling_size_MHz": 0.828, "highest_NQR_line_MHz": 0.172}, "Cr": {"Vzz_1e21_V_per_m2": -0.59, "asymmetry": 0.36, "isotope": "53Cr", "quadrupole_coupling_size_MHz": 2.14, "highest_NQR_line_MHz": 1.09}, "Ru1": {"Vzz_1e21_V_per_m2": -2.31, "asymmetry": 0.93, "isotope": "101Ru", "quadrupole_coupling_size_MHz": 25.7, "highest_NQR_line_MHz": 6.87}, "Ru2": {"Vzz_1e21_V_per_m2": 1.37, "asymmetry": 0.27, "isotope": "101Ru", "quadrupole_coupling_size_MHz": 15.2, "highest_NQR_line_MHz": 4.51}}}, "ground_state": {"method": "r²SCAN", "program": "dft", "energy_above_hull_meV_per_atom": 48, "magnetic_order": "ferromagnetic"}, "notes_on_the_results": {"notes": ["By Löwdin's projections, V's d orbitals hold 3.79 electrons, and dxy + dx²−y² − (dxz + dyz)/2 − dz² is +0.04, with z along the axis of Vzz. These counts move charge from anions to cations, so they compare only between sites with like neighbours, and to about 0.03 electron. A positive imbalance makes Vzz more positive, but uneven p orbitals, which aren't counted, often outweigh it.", "At Cr, Ru1 and Ru2, a coarser mesh of k-points may change the gradient by up to a quarter, or by 0.04 × 10²¹ V/m² where it is small.", "Where the asymmetry is near 1, Vzz's sign and axis say little."]}, "run_times": {"this_property": ["r²SCAN single point with electric field gradients, 2 runs (6 atoms, spin-polarised): 31 s (2,304 k-points) and 56 s (5,100 k-points) on 16 vCPUs (AMD EPYC).", "r²SCAN single point (6 atoms, 1,080 k-points, spin-polarised): 54 s on 4 vCPUs (AMD EPYC).", "Together these used 27 vCPU-minutes."]}}